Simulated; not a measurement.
{"formula": "ScF3", "space_group": "Pm-3m", "property": "point defect", "of": {"defect": "interstitial Li"}, "method": {"name": "DD-RSH-CAM supercell at one k-point, with the atoms held where r²SCAN left them after a search in PBEsol, and corrected for its size", "program": "VASP 6.6.1, with our DFT code for the band gap and the permittivities, and pydefect 0.10.1 for the correction"}, "notes": ["Charges from +1 to −1 were calculated, in a supercell of 48 atoms whose images lie 9.9 Å apart. There, at one mean-value k-point, away from Γ, VASP relaxed five defect structures with PBEsol, and then, with r²SCAN, the best at each charge that the defect held. A relaxation stops, often at its first step in the second functional, once it is predicted to gain under 4 meV more in the first or 8 meV in the second, and that gain is counted. One that runs out of steps may have up to 50 meV left. The size correction (after Kumagai and Oba) uses a static permittivity of 7.4.", "Only the nearest neighbours are listed, so longer bonds may be left out.", "In our tests on seven alkali halides, DD-RSH-CAM's gap was within 0.45 eV of the measured one in five, and 0.8 and 1.3 eV too wide in the two fluorides. So this gap may be too wide, and levels may lie nearer one edge or both than is given.", "The remaining notes are on the crystal's structure and ground state.", "The gap of a halide in r²SCAN is typically 25 to 35% too narrow, by our tests."], "values": {"host_band_gap_eV": 14.09, "stable_charges": [1, 0], "further_charges_may_be_stable": true, "transition_levels": [{"charges": "+1/0", "above_valence_band_eV": 12.0, "below_conduction_band_eV": 2.09}]}, "structure": {"cell": {"a": 4.03}, "sites": [["Sc", "1a", 0, 0, 0], ["F", "3d", 0.5, 0, 0]], "relaxed_in": "r²SCAN", "starting_structure": "a calculated one from the Materials Project"}, "ground_state": {"method": "r²SCAN", "program": "our DFT code", "energy_above_hull_meV_per_atom": 0, "magnetic_order": "none"}, "notes_on_the_results": {"notes": ["VASP then ran DD-RSH-CAM on two of the defect's structures and on the perfect cell, with the atoms held. Those are the states that were stable in r²SCAN or might become so, and the hybrid hasn't tested any other charge. The valence-band top is the perfect cell's highest level, moved by r²SCAN's step from its k-point to the true top, and the gap of 14.1 eV is DD-RSH-CAM's by our DFT code. DD-RSH-CAM's share of exact exchange falls from 100% at short range to 47% at long range, which is the inverse of the crystal's electronic permittivity, and is half way between at 0.4 Å.", "As the Fermi level rises through the gap, the defect's charge goes from +1 to 0. (+1/0) lies 12.00 eV above the valence-band top and 2.09 eV below the conduction-band bottom. No negative state was found to be stable in the gap (but no starting structure put a second electron into the first one's distortion).", "Counting from the valence-band top, the study from r²SCAN's energies, in HSE06's gap of 8.8 eV, has (+1/0) at 6.80 eV. That puts (+1/0) 2.00 eV below HSE06's conduction-band bottom. That study's energy at a charge of 0 isn't plain r²SCAN's, whose self-interaction tends to spread a carrier. The trapped electron's energy is taken from its orbital, as calculated in the same structure without that carrier.", "At a charge of +1, it has 3 F at 1.97 to 2.12 Å. At a charge of 0, with one unpaired electron and 98% of the atoms' spin on one Sc, it has 5 F at 1.96 to 2.22 Å.", "With self-interaction taken out, the study in r²SCAN traps an electron 2.00 eV from the conduction-band bottom, at a charge of 0. Methods can differ by half an eV or more on such a carrier, even on one structure.", "The remaining notes are on the crystal's structure and ground state.", "The crystal's relaxation began in space group R32 with 4 atoms in the primitive cell, and ended within 0.03 Å of the higher symmetry of space group Pm-3m."], "on_the_method": {"known_error": "This sort of defect wasn't checked systematically, but donors' levels deeper than 0.1 eV were 0.4 eV from measured ones on average, and anion vacancies' 0.2 eV."}}, "run_times": {"this_property": ["Our DFT code, r²SCAN DFPT permittivity and Born charges with their ground state (4 atoms, 128 k-points, further k-points of its own for the field's response): 8 s on 4 vCPUs (AMD EPYC).", "Our DFT code, RPA@r²SCAN dielectric matrix at one q-point with its ground state (4 atoms, 2×2×2 k-mesh, 588 empty bands, 150 eV screening cutoff): 5 s on 4 vCPUs (Intel Xeon).", "Our DFT code, DD-RSH-CAM single point (4 atoms, 5×5×5 k-mesh): 6 s on 16 vCPUs (AMD EPYC).", "Our DFT code, DD-RSH-CAM's screened stand-in single point with band energies (4 atoms, 5×5×5 k-mesh, bands at 1 k-point): 9 s on 16 vCPUs (AMD EPYC).", "Our DFT code, r²SCAN single point (4 atoms, 128 k-points): 5 s on 4 vCPUs (AMD EPYC).", "Our DFT code, HSE06 single point with band energies (4 atoms, 5×5×5 k-mesh, bands at 1 k-point): 17 s on 16 vCPUs (AMD EPYC).", "Our DFT code, r²SCAN single point with band energies (4 atoms, 7×7×7 k-mesh, bands at 4 k-points): 3 s on 4 vCPUs (AMD EPYC).", "Our DFT code, r²SCAN DFPT Γ-point phonons, permittivity and Born charges with their ground state (4 atoms, 128 k-points, further k-points of its own for the field's response): 9 s on 4 vCPUs (AMD EPYC).", "pydefect, finite-size charge corrections, 13 runs: 2 to 4 s each on 4 vCPUs (AMD EPYC), summing to 36 s.", "Its runs, timed or not, include those on the perfect crystal, and the semilocal search for the defect's structures."]}}